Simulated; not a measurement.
{"material": "amorphous Sr₀.₇Sc₀.₃O₁.₁₅ on GaN", "family": "amorphous insulators on GaN and silicon carbide", "design": {"channel": "GaN", "host": "Sr", "guest": "Sc", "share": 0.3, "nitrogen": 0}, "what": "one periodic stack of amorphous Sr₀.₇Sc₀.₃O₁.₁₅ and GaN(0001), with two interfaces", "formula": "Ga120Sc16Sr37H18N120O70", "method": "Quenched from the melt with the learned potential PET-MAD, and partly relaxed in r²SCAN with the channel's inner planes held. The barriers use this stack's line-up, HSE06 edges for the channel, and dielectric-dependent PBE0 edges for the vibrating glass. The channel is two mirrored halves, whose backs are capped with hydrogen and face each other across a gap.", "check_against_measurements": {"summary": "Barriers for holes were compared with 18 photoemission values from three groups, mostly of simple oxides on GaN. A change of insulator within one group's values was 0.63 eV off, against 1.03 eV for predicting no change, but among the metal oxides alone it was hardly better than predicting no change. Barriers for electrons failed the same check (1.6 eV off, no better than no change), and oxynitrides, the interface's own dipole and the other properties are unchecked.", "properties": {"barrier for holes": {"bar": "missed, with an error in a change of 0.63 eV, where 0.5 was allowed and predicting no change gives 1.03", "least_change_taken_as_resolved": "0.65 eV"}}, "failed": {"barrier for electrons": "an error in a change of 1.63 eV, against a bar of 0.50 and 1.60 for predicting no change"}}, "known_limit": "Against 12 measured cases on GaN and SiC, ten of this method's conduction edges were within about 0.8 eV, as often high as low. MgO's was about 3 eV too low, and that of an oxide of Al and Ti 1.5 eV too high. So a change in the barrier for electrons between insulators was no better than predicting none.", "caveats": ["By our own rule, a cell is partly crystallised if its cations' strongest Bragg peak is over half a perfect crystal's. Glassy ones have 0.15 to 0.4 of it, and some lie between.", "The hybrid's gaps of these glasses can miss those of real films by about 2 eV either way. Silica's is 9.9 eV against a measured 8.9 (Afanas'ev and Stesmans, 2000), and MgO's barriers on GaN are 2.3 eV for holes and 0.1 for electrons, against a measured 1.2 and 2.8 (Supardan and colleagues, 2019)."], "quench_ps": 13.8, "partly_crystallised": false, "strongest_bragg_peak_of_the_cations": 0.312, "barriers_ev": {"electrons": 2.17, "holes": -0.522}, "r2scan_gap_at_one_k_point_ev": 0.7, "largest_force_left_ev_angstrom": 0.351, "structure_from_learned_potential": {"lattice_angstrom": [[9.567, 5.524, 0.0], [-9.567, 5.524, 0.0], [0.0, 0.0, 52.349]], "sites_fractional": [["Ga", 0.0006, 0.4971, 0.5288], ["Ga", 0.1746, 0.8369, 0.5345], ["Ga", 0.9986, 0.9968, 0.5378], ["Ga", 0.1737, 0.3296, 0.5382], ["Ga", 0.3274, 0.66, 0.5376], ["Ga", 0.3353, 0.1658, 0.5268], ["Ga", 0.5013, 0.5026, 0.5398], ["Ga", 0.6671, 0.8313, 0.5302], ["Ga", 0.5095, 0.9953, 0.5373], ["Ga", 0.6584, 0.3249, 0.54], ["Ga", 0.837, 0.6599, 0.5375], ["Ga", 0.8403, 0.1749, 0.5388], ["N", 0.1662, 0.6672, 0.5225], ["N", 0.3445, 0.0012, 0.5229], ["N", 0.1635, 0.1597, 0.523], ["N", 0.3353, 0.4984, 0.5247], ["N", 0.4964, 0.8242, 0.5231], ["N", 0.5014, 0.3375, 0.524], ["N", 0.6722, 0.665, 0.5247], ["N", 0.8344, 0.0031, 0.5249], ["N", 0.6702, 0.1662, 0.525], ["N", 0.8278, 0.49, 0.5243], ["N", 0.0015, 0.8313, 0.5244], ["N", 0.0088, 0.3333, 0.5235], ["Ga", 0.1683, 0.6678, 0.4852], ["Ga", 0.3352, 0.9982, 0.4851], ["Ga", 0.1638, 0.1661, 0.4855], ["Ga", 0.3338, 0.4997, 0.4875], ["Ga", 0.4981, 0.832, 0.4858], ["Ga", 0.5036, 0.3374, 0.4861], ["Ga", 0.667, 0.6646, 0.4864], ["Ga", 0.8349, 0.0022, 0.4865], ["Ga", 0.6674, 0.1672, 0.4876], ["Ga", 0.8306, 0.4985, 0.4862], ["Ga", 0.9996, 0.8332, 0.4869], ["Ga", 0.0011, 0.3312, 0.4859], ["N", 0.0, 0.5, 0.4741], ["N", 0.1667, 0.8333, 0.4741], ["N", 0.0, 0.0, 0.4741], ["N", 0.1667, 0.3333, 0.4741], ["N", 0.3333, 0.6667, 0.4741], ["N", 0.3333, 0.1667, 0.4741], ["N", 0.5, 0.5, 0.4741], ["N", 0.6667, 0.8333, 0.4741], ["N", 0.5, 0.0, 0.4741], ["N", 0.6667, 0.3333, 0.4741], ["N", 0.8333, 0.6667, 0.4741], ["N", 0.8333, 0.1667, 0.4741], ["Ga", 0.0, 0.5, 0.4367], ["Ga", 0.1667, 0.8333, 0.4367], ["Ga", 0.0, 0.0, 0.4367], ["Ga", 0.1667, 0.3333, 0.4367], ["Ga", 0.3333, 0.6667, 0.4367], ["Ga", 0.3333, 0.1667, 0.4367], ["Ga", 0.5, 0.5, 0.4367], ["Ga", 0.6667, 0.8333, 0.4367], ["Ga", 0.5, 0.0, 0.4367], ["Ga", 0.6667, 0.3333, 0.4367], ["Ga", 0.8333, 0.6667, 0.4367], ["Ga", 0.8333, 0.1667, 0.4367], ["N", 0.1667, 0.6667, 0.4245], ["N", 0.3333, 1.0, 0.4245], ["N", 0.1667, 0.1667, 0.4245], ["N", 0.3333, 0.5, 0.4245], ["N", 0.5, 0.8333, 0.4245], ["N", 0.5, 0.3333, 0.4245], ["N", 0.6667, 0.6667, 0.4245], ["N", 0.8333, 1.0, 0.4245], ["N", 0.6667, 0.1667, 0.4245], ["N", 0.8333, 0.5, 0.4245], ["N", 0.0, 0.8333, 0.4245], ["N", 1.0, 0.3333, 0.4245], ["Ga", 0.1667, 0.6667, 0.3871], ["Ga", 0.3333, 1.0, 0.3871], ["Ga", 0.1667, 0.1667, 0.3871], ["Ga", 0.3333, 0.5, 0.3871], ["Ga", 0.5, 0.8333, 0.3871], ["Ga", 0.5, 0.3333, 0.3871], ["Ga", 0.6667, 0.6667, 0.3871], ["Ga", 0.8333, 1.0, 0.3871], ["Ga", 0.6667, 0.1667, 0.3871], ["Ga", 0.8333, 0.5, 0.3871], ["Ga", 0.0, 0.8333, 0.3871], ["Ga", 1.0, 0.3333, 0.3871], ["N", 0.0, 0.5, 0.3749], ["N", 0.1667, 0.8333, 0.3749], ["N", 0.0, 0.0, 0.3749], ["N", 0.1667, 0.3333, 0.3749], ["N", 0.3333, 0.6667, 0.3749], ["N", 0.3333, 0.1667, 0.3749], ["N", 0.5, 0.5, 0.3749], ["N", 0.6667, 0.8333, 0.3749], ["N", 0.5, 0.0, 0.3749], ["N", 0.6667, 0.3333, 0.3749], ["N", 0.8333, 0.6667, 0.3749], ["N", 0.8333, 0.1667, 0.3749], ["Ga", 0.0, 0.5, 0.3375], ["Ga", 0.1667, 0.8333, 0.3375], ["Ga", 0.0, 0.0, 0.3375], ["Ga", 0.1667, 0.3333, 0.3375], ["Ga", 0.3333, 0.6667, 0.3375], ["Ga", 0.3333, 0.1667, 0.3375], ["Ga", 0.5, 0.5, 0.3375], ["Ga", 0.6667, 0.8333, 0.3375], ["Ga", 0.5, 0.0, 0.3375], ["Ga", 0.6667, 0.3333, 0.3375], ["Ga", 0.8333, 0.6667, 0.3375], ["Ga", 0.8333, 0.1667, 0.3375], ["N", 0.1667, 0.6667, 0.3253], ["N", 0.3333, 1.0, 0.3253], ["N", 0.1667, 0.1667, 0.3253], ["N", 0.3333, 0.5, 0.3253], ["N", 0.5, 0.8333, 0.3253], ["N", 0.5, 0.3333, 0.3253], ["N", 0.6667, 0.6667, 0.3253], ["N", 0.8333, 1.0, 0.3253], ["N", 0.6667, 0.1667, 0.3253], ["N", 0.8333, 0.5, 0.3253], ["N", 0.0, 0.8333, 0.3253], ["N", 1.0, 0.3333, 0.3253], ["H", 0.3333, 1.0, 0.3058], ["H", 0.1667, 0.1667, 0.3058], ["H", 0.3333, 0.5, 0.3058], ["H", 0.5, 0.8333, 0.3058], ["H", 0.6667, 0.6667, 0.3058], ["H", 0.6667, 0.1667, 0.3058], ["H", 0.8333, 0.5, 0.3058], ["H", 0.0, 0.8333, 0.3058], ["H", 1.0, 0.3333, 0.3058], ["Ga", 0.9826, 0.4865, 0.9971], ["Ga", 0.1701, 0.8322, 0.0064], ["Ga", 0.0027, 0.9977, 0.0005], ["Ga", 0.1701, 0.3385, 0.9995], ["Ga", 0.3292, 0.6682, 0.9982], ["Ga", 0.33, 0.166, 0.9979], ["Ga", 0.5052, 0.5051, 0.9988], ["Ga", 0.6677, 0.834, 0.0082], ["Ga", 0.5102, 0.004, 0.9976], ["Ga", 0.6592, 0.3323, 0.001], ["Ga", 0.84, 0.6713, 0.0002], ["Ga", 0.8395, 0.1655, 0.0016], ["N", 0.1568, 0.6575, 0.0112], ["N", 0.3396, 0.0004, 0.0111], ["N", 0.1659, 0.1682, 0.012], ["N", 0.3379, 0.5059, 0.011], ["N", 0.499, 0.834, 0.012], ["N", 0.4937, 0.3335, 0.0121], ["N", 0.6714, 0.6683, 0.0129], ["N", 0.8364, 0.9985, 0.0137], ["N", 0.6716, 0.1698, 0.0122], ["N", 0.828, 0.4997, 0.0124], ["N", 0.0044, 0.8347, 0.0133], ["N", 0.0028, 0.3354, 0.0125], ["Ga", 0.1646, 0.6628, 0.0496], ["Ga", 0.3362, 0.0027, 0.0496], ["Ga", 0.1674, 0.1678, 0.0492], ["Ga", 0.3341, 0.5005, 0.0489], ["Ga", 0.4973, 0.8335, 0.0501], ["Ga", 0.4989, 0.3333, 0.0493], ["Ga", 0.6668, 0.6641, 0.0506], ["Ga", 0.8358, 0.002, 0.0511], ["Ga", 0.6674, 0.1674, 0.0495], ["Ga", 0.8333, 0.4995, 0.0494], ["Ga", 0.9992, 0.8335, 0.0507], ["Ga", 0.0012, 0.3345, 0.0495], ["N", 0.0, 0.5, 0.0618], ["N", 0.1667, 0.8333, 0.0618], ["N", 0.0, 0.0, 0.0618], ["N", 0.1667, 0.3333, 0.0618], ["N", 0.3333, 0.6667, 0.0618], ["N", 0.3333, 0.1667, 0.0618], ["N", 0.5, 0.5, 0.0618], ["N", 0.6667, 0.8333, 0.0618], ["N", 0.5, 0.0, 0.0618], ["N", 0.6667, 0.3333, 0.0618], ["N", 0.8333, 0.6667, 0.0618], ["N", 0.8333, 0.1667, 0.0618], ["Ga", 0.0, 0.5, 0.0992], ["Ga", 0.1667, 0.8333, 0.0992], ["Ga", 0.0, 0.0, 0.0992], ["Ga", 0.1667, 0.3333, 0.0992], ["Ga", 0.3333, 0.6667, 0.0992], ["Ga", 0.3333, 0.1667, 0.0992], ["Ga", 0.5, 0.5, 0.0992], ["Ga", 0.6667, 0.8333, 0.0992], ["Ga", 0.5, 0.0, 0.0992], ["Ga", 0.6667, 0.3333, 0.0992], ["Ga", 0.8333, 0.6667, 0.0992], ["Ga", 0.8333, 0.1667, 0.0992], ["N", 0.1667, 0.6667, 0.1115], ["N", 0.3333, 1.0, 0.1115], ["N", 0.1667, 0.1667, 0.1115], ["N", 0.3333, 0.5, 0.1115], ["N", 0.5, 0.8333, 0.1115], ["N", 0.5, 0.3333, 0.1115], ["N", 0.6667, 0.6667, 0.1115], ["N", 0.8333, 1.0, 0.1115], ["N", 0.6667, 0.1667, 0.1115], ["N", 0.8333, 0.5, 0.1115], ["N", 0.0, 0.8333, 0.1115], ["N", 1.0, 0.3333, 0.1115], ["Ga", 0.1667, 0.6667, 0.1488], ["Ga", 0.3333, 1.0, 0.1488], ["Ga", 0.1667, 0.1667, 0.1488], ["Ga", 0.3333, 0.5, 0.1488], ["Ga", 0.5, 0.8333, 0.1488], ["Ga", 0.5, 0.3333, 0.1488], ["Ga", 0.6667, 0.6667, 0.1488], ["Ga", 0.8333, 1.0, 0.1488], ["Ga", 0.6667, 0.1667, 0.1488], ["Ga", 0.8333, 0.5, 0.1488], ["Ga", 0.0, 0.8333, 0.1488], ["Ga", 1.0, 0.3333, 0.1488], ["N", 0.0, 0.5, 0.1611], ["N", 0.1667, 0.8333, 0.1611], ["N", 0.0, 0.0, 0.1611], ["N", 0.1667, 0.3333, 0.1611], ["N", 0.3333, 0.6667, 0.1611], ["N", 0.3333, 0.1667, 0.1611], ["N", 0.5, 0.5, 0.1611], ["N", 0.6667, 0.8333, 0.1611], ["N", 0.5, 0.0, 0.1611], ["N", 0.6667, 0.3333, 0.1611], ["N", 0.8333, 0.6667, 0.1611], ["N", 0.8333, 0.1667, 0.1611], ["Ga", 0.0, 0.5, 0.1985], ["Ga", 0.1667, 0.8333, 0.1985], ["Ga", 0.0, 0.0, 0.1985], ["Ga", 0.1667, 0.3333, 0.1985], ["Ga", 0.3333, 0.6667, 0.1985], ["Ga", 0.3333, 0.1667, 0.1985], ["Ga", 0.5, 0.5, 0.1985], ["Ga", 0.6667, 0.8333, 0.1985], ["Ga", 0.5, 0.0, 0.1985], ["Ga", 0.6667, 0.3333, 0.1985], ["Ga", 0.8333, 0.6667, 0.1985], ["Ga", 0.8333, 0.1667, 0.1985], ["N", 0.1667, 0.6667, 0.2107], ["N", 0.3333, 1.0, 0.2107], ["N", 0.1667, 0.1667, 0.2107], ["N", 0.3333, 0.5, 0.2107], ["N", 0.5, 0.8333, 0.2107], ["N", 0.5, 0.3333, 0.2107], ["N", 0.6667, 0.6667, 0.2107], ["N", 0.8333, 1.0, 0.2107], ["N", 0.6667, 0.1667, 0.2107], ["N", 0.8333, 0.5, 0.2107], ["N", 0.0, 0.8333, 0.2107], ["N", 1.0, 0.3333, 0.2107], ["H", 0.3333, 1.0, 0.2302], ["H", 0.1667, 0.1667, 0.2302], ["H", 0.3333, 0.5, 0.2302], ["H", 0.5, 0.8333, 0.2302], ["H", 0.6667, 0.6667, 0.2302], ["H", 0.6667, 0.1667, 0.2302], ["H", 0.8333, 0.5, 0.2302], ["H", 0.0, 0.8333, 0.2302], ["H", 1.0, 0.3333, 0.2302], ["Sr", 0.3208, 0.5042, 0.5989], ["O", 0.3571, 0.7308, 0.6233], ["O", 0.8564, 0.6843, 0.9655], ["Sr", 0.3506, 0.1855, 0.5906], ["Sr", 0.6723, 0.1543, 0.5994], ["O", 0.7188, 0.6798, 0.717], ["O", 0.2749, 0.1468, 0.7245], ["O", 0.8525, 0.1463, 0.9666], ["O", 0.1639, 0.0507, 0.846], ["O", 0.3516, 0.0236, 0.787], ["Sr", 0.1461, 0.5326, 0.9383], ["Sc", 0.0242, 0.8271, 0.5842], ["O", 0.763, 0.2003, 0.7572], ["O", 0.6961, 0.1964, 0.9168], ["Sr", 0.7988, 0.0754, 0.8929], ["O", 0.73, 0.554, 0.9133], ["Sc", 0.2589, 0.2425, 0.6464], ["O", 0.1896, 0.2966, 0.5715], ["Sr", 0.0057, 0.6686, 0.7043], ["O", 0.5559, 0.0278, 0.9637], ["O", 0.5247, 0.9551, 0.5706], ["O", 0.557, 0.1168, 0.8556], ["Sr", 0.074, 0.2051, 0.8195], ["Sc", 0.3522, 0.8453, 0.5917], ["O", 0.8791, 0.2218, 0.5721], ["Sc", 0.7127, 0.5152, 0.9492], ["O", 0.1152, 0.8365, 0.7388], ["Sr", 0.5245, 0.7298, 0.7317], ["O", 0.8616, 0.4539, 0.7289], ["O", 0.6358, 0.3234, 0.9654], ["Sr", 0.674, 0.6704, 0.8765], ["O", 0.8176, 0.9609, 0.6738], ["Sc", 0.3457, 0.5343, 0.7792], ["O", 0.5683, 0.985, 0.7228], ["Sr", 0.9175, 0.4259, 0.7737], ["Sr", 0.2116, 0.1234, 0.766], ["O", 0.1677, 0.3432, 0.9638], ["O", 0.0789, 0.3579, 0.6185], ["O", 0.4044, 0.0217, 0.6121], ["Sr", 0.5612, 0.243, 0.6566], ["O", 0.9562, 0.8188, 0.6787], ["O", 0.8686, 0.6458, 0.5717], ["O", 0.8282, 0.167, 0.7039], ["Sc", 0.035, 0.8703, 0.8282], ["O", 0.3161, 0.3117, 0.8068], ["O", 0.6152, 0.0584, 0.6585], ["Sr", 0.4004, 0.8537, 0.8426], ["O", 0.5476, 0.5397, 0.964], ["O", 0.3756, 0.7215, 0.7689], ["O", 0.5138, 0.5224, 0.5738], ["Sr", 0.7304, 0.5319, 0.817], ["O", 0.8195, 0.5887, 0.7761], ["Sc", 0.0112, 0.1793, 0.5964], ["O", 0.7194, 0.8447, 0.9107], ["O", 0.3918, 0.2179, 0.9063], ["Sr", 0.4077, 0.0612, 0.9345], ["O", 0.2971, 0.1165, 0.668], ["Sr", 0.6531, 0.4832, 0.7428], ["Sr", 0.985, 0.5026, 0.6049], ["Sc", 0.7327, 0.2612, 0.7201], ["O", 0.2149, 0.665, 0.8744], ["O", 0.2291, 0.4002, 0.856], ["Sr", 0.2007, 0.1959, 0.8809], ["O", 0.322, 0.6961, 0.9644], ["Sr", 0.899, 0.2282, 0.6539], ["Sr", 0.0655, 0.5162, 0.8366], ["Sr", 0.8995, 0.8205, 0.7551], ["O", 0.2055, 0.8717, 0.569], ["O", 0.6193, 0.9845, 0.8151], ["O", 0.8376, 0.7503, 0.8415], ["O", 0.9894, 0.9812, 0.9659], ["Sc", 0.6537, 0.9798, 0.6884], ["O", 0.3139, 0.1512, 0.9638], ["Sc", 0.7443, 0.7509, 0.6801], ["Sr", 0.615, 0.8605, 0.6334], ["Sr", 0.5417, 0.9897, 0.7719], ["O", 0.8383, 0.0599, 0.6187], ["O", 0.9915, 0.0704, 0.742], ["O", 0.4365, 0.348, 0.627], ["Sr", 0.1936, 0.7786, 0.7771], ["Sr", 0.6088, 0.3111, 0.8851], ["Sc", 0.3169, 0.5708, 0.879], ["O", 0.3498, 0.5461, 0.916], ["Sc", 0.8175, 0.0686, 0.7409], ["O", 0.9915, 0.9568, 0.7987], ["O", 0.7845, 0.3657, 0.63], ["Sc", 0.7375, 0.2246, 0.9523], ["O", 0.0404, 0.7628, 0.6174], ["O", 0.6155, 0.3033, 0.5735], ["O", 0.4109, 0.4818, 0.747], ["Sr", 0.3094, 0.6138, 0.6668], ["O", 0.7006, 0.698, 0.6413], ["Sr", 0.3654, 0.3568, 0.9383], ["O", 0.1273, 0.7531, 0.8223], ["O", 0.5824, 0.2893, 0.7049], ["Sc", 0.0199, 0.1545, 0.9508], ["Sc", 0.4102, 0.4718, 0.8324], ["O", 0.1357, 0.1167, 0.6189], ["O", 0.814, 0.366, 0.8201], ["Sr", 0.3884, 0.3515, 0.7055], ["Sr", 0.5307, 0.74, 0.9409], ["O", 0.9296, 0.4383, 0.9633], ["Sr", 0.6687, 0.5156, 0.6067], ["O", 0.144, 0.4566, 0.7958], ["O", 0.991, 0.9848, 0.5727], ["O", 0.5478, 0.7609, 0.6834], ["Sr", 0.3926, 0.1588, 0.8248], ["O", 0.2155, 0.3433, 0.6738], ["O", 0.7115, 0.8919, 0.7608], ["O", 0.2318, 0.7562, 0.6844], ["O", 0.0211, 0.1224, 0.9146], ["O", 0.538, 0.423, 0.8506], ["Sr", 0.9108, 0.8382, 0.9282], ["Sr", 0.2405, 0.8895, 0.6472], ["Sr", 0.0631, 0.0571, 0.6992], ["Sr", 0.714, 0.8376, 0.807], ["O", 0.282, 0.6534, 0.571], ["O", 0.4786, 0.6764, 0.8561], ["Sr", 0.9361, 0.9057, 0.6368], ["Sc", 0.7241, 0.1662, 0.8333], ["O", 0.8826, 0.1674, 0.8509], ["Sr", 0.3394, 0.9827, 0.7116], ["O", 0.5154, 0.5985, 0.8036]]}, "structure_after_r2scan": {"lattice_angstrom": [[9.567, 5.524, 0.0], [-9.567, 5.524, 0.0], [0.0, 0.0, 52.349]], "sites_fractional": [["Ga", 0.0006, 0.4976, 0.53], ["Ga", 0.1736, 0.8372, 0.5349], ["Ga", 0.9988, 0.9999, 0.5378], ["Ga", 0.1736, 0.3324, 0.5383], ["Ga", 0.3281, 0.6627, 0.5379], ["Ga", 0.3362, 0.1674, 0.528], ["Ga", 0.5005, 0.5039, 0.5399], ["Ga", 0.6663, 0.8331, 0.5312], ["Ga", 0.51, 0.998, 0.5378], ["Ga", 0.657, 0.3257, 0.5395], ["Ga", 0.8372, 0.6622, 0.5379], ["Ga", 0.8388, 0.1759, 0.5386], ["N", 0.1654, 0.668, 0.5227], ["N", 0.3437, 0.0021, 0.5232], ["N", 0.1647, 0.1621, 0.5232], ["N", 0.3351, 0.501, 0.5246], ["N", 0.4966, 0.8267, 0.5232], ["N", 0.5006, 0.3394, 0.5235], ["N", 0.6724, 0.6673, 0.5248], ["N", 0.8338, 0.004, 0.5247], ["N", 0.6697, 0.1674, 0.5245], ["N", 0.8284, 0.4922, 0.5245], ["N", 0.0017, 0.8334, 0.5243], ["N", 0.0085, 0.3346, 0.5234], ["Ga", 0.1679, 0.6676, 0.4857], ["Ga", 0.3353, 0.9987, 0.4857], ["Ga", 0.1642, 0.1664, 0.486], ["Ga", 0.3338, 0.5001, 0.4877], ["Ga", 0.4981, 0.8322, 0.4862], ["Ga", 0.5028, 0.3372, 0.4863], ["Ga", 0.667, 0.6651, 0.4869], ["Ga", 0.8345, 0.0022, 0.4868], ["Ga", 0.6672, 0.1671, 0.4876], ["Ga", 0.8308, 0.4986, 0.4867], ["Ga", 0.9996, 0.8334, 0.4872], ["Ga", 0.0013, 0.3318, 0.4862], ["N", 0.0, 0.5, 0.4741], ["N", 0.1667, 0.8333, 0.4741], ["N", 0.0, 0.0, 0.4741], ["N", 0.1667, 0.3333, 0.4741], ["N", 0.3333, 0.6667, 0.4741], ["N", 0.3333, 0.1667, 0.4741], ["N", 0.5, 0.5, 0.4741], ["N", 0.6667, 0.8333, 0.4741], ["N", 0.5, 0.0, 0.4741], ["N", 0.6667, 0.3333, 0.4741], ["N", 0.8333, 0.6667, 0.4741], ["N", 0.8333, 0.1667, 0.4741], ["Ga", 0.0, 0.5, 0.4367], ["Ga", 0.1667, 0.8333, 0.4367], ["Ga", 0.0, 0.0, 0.4367], ["Ga", 0.1667, 0.3333, 0.4367], ["Ga", 0.3333, 0.6667, 0.4367], ["Ga", 0.3333, 0.1667, 0.4367], ["Ga", 0.5, 0.5, 0.4367], ["Ga", 0.6667, 0.8333, 0.4367], ["Ga", 0.5, 0.0, 0.4367], ["Ga", 0.6667, 0.3333, 0.4367], ["Ga", 0.8333, 0.6667, 0.4367], ["Ga", 0.8333, 0.1667, 0.4367], ["N", 0.1667, 0.6667, 0.4245], ["N", 0.3333, 1.0, 0.4245], ["N", 0.1667, 0.1667, 0.4245], ["N", 0.3333, 0.5, 0.4245], ["N", 0.5, 0.8333, 0.4245], ["N", 0.5, 0.3333, 0.4245], ["N", 0.6667, 0.6667, 0.4245], ["N", 0.8333, 1.0, 0.4245], ["N", 0.6667, 0.1667, 0.4245], ["N", 0.8333, 0.5, 0.4245], ["N", 0.0, 0.8333, 0.4245], ["N", 1.0, 0.3333, 0.4245], ["Ga", 0.1667, 0.6667, 0.3871], ["Ga", 0.3333, 1.0, 0.3871], ["Ga", 0.1667, 0.1667, 0.3871], ["Ga", 0.3333, 0.5, 0.3871], ["Ga", 0.5, 0.8333, 0.3871], ["Ga", 0.5, 0.3333, 0.3871], ["Ga", 0.6667, 0.6667, 0.3871], ["Ga", 0.8333, 1.0, 0.3871], ["Ga", 0.6667, 0.1667, 0.3871], ["Ga", 0.8333, 0.5, 0.3871], ["Ga", 0.0, 0.8333, 0.3871], ["Ga", 1.0, 0.3333, 0.3871], ["N", 0.0, 0.5, 0.3749], ["N", 0.1667, 0.8333, 0.3749], ["N", 0.0, 0.0, 0.3749], ["N", 0.1667, 0.3333, 0.3749], ["N", 0.3333, 0.6667, 0.3749], ["N", 0.3333, 0.1667, 0.3749], ["N", 0.5, 0.5, 0.3749], ["N", 0.6667, 0.8333, 0.3749], ["N", 0.5, 0.0, 0.3749], ["N", 0.6667, 0.3333, 0.3749], ["N", 0.8333, 0.6667, 0.3749], ["N", 0.8333, 0.1667, 0.3749], ["Ga", 0.0, 0.5, 0.3375], ["Ga", 0.1667, 0.8333, 0.3375], ["Ga", 0.0, 0.0, 0.3375], ["Ga", 0.1667, 0.3333, 0.3375], ["Ga", 0.3333, 0.6667, 0.3375], ["Ga", 0.3333, 0.1667, 0.3375], ["Ga", 0.5, 0.5, 0.3375], ["Ga", 0.6667, 0.8333, 0.3375], ["Ga", 0.5, 0.0, 0.3375], ["Ga", 0.6667, 0.3333, 0.3375], ["Ga", 0.8333, 0.6667, 0.3375], ["Ga", 0.8333, 0.1667, 0.3375], ["N", 0.1667, 0.6667, 0.3253], ["N", 0.3333, 1.0, 0.3253], ["N", 0.1667, 0.1667, 0.3253], ["N", 0.3333, 0.5, 0.3253], ["N", 0.5, 0.8333, 0.3253], ["N", 0.5, 0.3333, 0.3253], ["N", 0.6667, 0.6667, 0.3253], ["N", 0.8333, 1.0, 0.3253], ["N", 0.6667, 0.1667, 0.3253], ["N", 0.8333, 0.5, 0.3253], ["N", 0.0, 0.8333, 0.3253], ["N", 1.0, 0.3333, 0.3253], ["H", 0.3333, 1.0, 0.3058], ["H", 0.1667, 0.1667, 0.3058], ["H", 0.3333, 0.5, 0.3058], ["H", 0.5, 0.8333, 0.3058], ["H", 0.6667, 0.6667, 0.3058], ["H", 0.6667, 0.1667, 0.3058], ["H", 0.8333, 0.5, 0.3058], ["H", 0.0, 0.8333, 0.3058], ["H", 1.0, 0.3333, 0.3058], ["Ga", 0.9846, 0.4931, 0.9958], ["Ga", 0.1678, 0.8325, 0.0059], ["Ga", 0.0026, 0.0012, 0.9995], ["Ga", 0.1692, 0.3378, 0.9986], ["Ga", 0.3278, 0.6664, 0.9971], ["Ga", 0.3289, 0.162, 0.9975], ["Ga", 0.5051, 0.5029, 0.9989], ["Ga", 0.6675, 0.8355, 0.0074], ["Ga", 0.5018, 0.0001, 0.9985], ["Ga", 0.6597, 0.3333, 0.0008], ["Ga", 0.8381, 0.6741, 0.9988], ["Ga", 0.8361, 0.1687, 0.0012], ["N", 0.1585, 0.6599, 0.0112], ["N", 0.3361, 0.9989, 0.0123], ["N", 0.1664, 0.1688, 0.0119], ["N", 0.337, 0.5047, 0.0108], ["N", 0.4972, 0.832, 0.0119], ["N", 0.4927, 0.3312, 0.0122], ["N", 0.6707, 0.6698, 0.0128], ["N", 0.8357, 0.0017, 0.0133], ["N", 0.6672, 0.168, 0.0122], ["N", 0.8278, 0.5026, 0.0119], ["N", 0.0025, 0.8366, 0.0127], ["N", 0.0019, 0.338, 0.0117], ["Ga", 0.1648, 0.6629, 0.0492], ["Ga", 0.3354, 0.0022, 0.0498], ["Ga", 0.1676, 0.168, 0.0488], ["Ga", 0.3338, 0.5003, 0.0484], ["Ga", 0.497, 0.833, 0.0498], ["Ga", 0.4984, 0.3328, 0.0491], ["Ga", 0.6669, 0.6645, 0.0502], ["Ga", 0.8357, 0.0023, 0.0505], ["Ga", 0.6668, 0.1673, 0.0494], ["Ga", 0.8333, 0.5001, 0.0489], ["Ga", 0.9988, 0.8337, 0.0501], ["Ga", 0.0013, 0.3351, 0.0488], ["N", 0.0, 0.5, 0.0618], ["N", 0.1667, 0.8333, 0.0618], ["N", 0.0, 0.0, 0.0618], ["N", 0.1667, 0.3333, 0.0618], ["N", 0.3333, 0.6667, 0.0618], ["N", 0.3333, 0.1667, 0.0618], ["N", 0.5, 0.5, 0.0618], ["N", 0.6667, 0.8333, 0.0618], ["N", 0.5, 0.0, 0.0618], ["N", 0.6667, 0.3333, 0.0618], ["N", 0.8333, 0.6667, 0.0618], ["N", 0.8333, 0.1667, 0.0618], ["Ga", 0.0, 0.5, 0.0992], ["Ga", 0.1667, 0.8333, 0.0992], ["Ga", 0.0, 0.0, 0.0992], ["Ga", 0.1667, 0.3333, 0.0992], ["Ga", 0.3333, 0.6667, 0.0992], ["Ga", 0.3333, 0.1667, 0.0992], ["Ga", 0.5, 0.5, 0.0992], ["Ga", 0.6667, 0.8333, 0.0992], ["Ga", 0.5, 0.0, 0.0992], ["Ga", 0.6667, 0.3333, 0.0992], ["Ga", 0.8333, 0.6667, 0.0992], ["Ga", 0.8333, 0.1667, 0.0992], ["N", 0.1667, 0.6667, 0.1115], ["N", 0.3333, 1.0, 0.1115], ["N", 0.1667, 0.1667, 0.1115], ["N", 0.3333, 0.5, 0.1115], ["N", 0.5, 0.8333, 0.1115], ["N", 0.5, 0.3333, 0.1115], ["N", 0.6667, 0.6667, 0.1115], ["N", 0.8333, 1.0, 0.1115], ["N", 0.6667, 0.1667, 0.1115], ["N", 0.8333, 0.5, 0.1115], ["N", 0.0, 0.8333, 0.1115], ["N", 1.0, 0.3333, 0.1115], ["Ga", 0.1667, 0.6667, 0.1488], ["Ga", 0.3333, 1.0, 0.1488], ["Ga", 0.1667, 0.1667, 0.1488], ["Ga", 0.3333, 0.5, 0.1488], ["Ga", 0.5, 0.8333, 0.1488], ["Ga", 0.5, 0.3333, 0.1488], ["Ga", 0.6667, 0.6667, 0.1488], ["Ga", 0.8333, 1.0, 0.1488], ["Ga", 0.6667, 0.1667, 0.1488], ["Ga", 0.8333, 0.5, 0.1488], ["Ga", 0.0, 0.8333, 0.1488], ["Ga", 1.0, 0.3333, 0.1488], ["N", 0.0, 0.5, 0.1611], ["N", 0.1667, 0.8333, 0.1611], ["N", 0.0, 0.0, 0.1611], ["N", 0.1667, 0.3333, 0.1611], ["N", 0.3333, 0.6667, 0.1611], ["N", 0.3333, 0.1667, 0.1611], ["N", 0.5, 0.5, 0.1611], ["N", 0.6667, 0.8333, 0.1611], ["N", 0.5, 0.0, 0.1611], ["N", 0.6667, 0.3333, 0.1611], ["N", 0.8333, 0.6667, 0.1611], ["N", 0.8333, 0.1667, 0.1611], ["Ga", 0.0, 0.5, 0.1985], ["Ga", 0.1667, 0.8333, 0.1985], ["Ga", 0.0, 0.0, 0.1985], ["Ga", 0.1667, 0.3333, 0.1985], ["Ga", 0.3333, 0.6667, 0.1985], ["Ga", 0.3333, 0.1667, 0.1985], ["Ga", 0.5, 0.5, 0.1985], ["Ga", 0.6667, 0.8333, 0.1985], ["Ga", 0.5, 0.0, 0.1985], ["Ga", 0.6667, 0.3333, 0.1985], ["Ga", 0.8333, 0.6667, 0.1985], ["Ga", 0.8333, 0.1667, 0.1985], ["N", 0.1667, 0.6667, 0.2107], ["N", 0.3333, 1.0, 0.2107], ["N", 0.1667, 0.1667, 0.2107], ["N", 0.3333, 0.5, 0.2107], ["N", 0.5, 0.8333, 0.2107], ["N", 0.5, 0.3333, 0.2107], ["N", 0.6667, 0.6667, 0.2107], ["N", 0.8333, 1.0, 0.2107], ["N", 0.6667, 0.1667, 0.2107], ["N", 0.8333, 0.5, 0.2107], ["N", 0.0, 0.8333, 0.2107], ["N", 1.0, 0.3333, 0.2107], ["H", 0.3333, 1.0, 0.2302], ["H", 0.1667, 0.1667, 0.2302], ["H", 0.3333, 0.5, 0.2302], ["H", 0.5, 0.8333, 0.2302], ["H", 0.6667, 0.6667, 0.2302], ["H", 0.6667, 0.1667, 0.2302], ["H", 0.8333, 0.5, 0.2302], ["H", 0.0, 0.8333, 0.2302], ["H", 1.0, 0.3333, 0.2302], ["Sr", 0.3194, 0.5128, 0.6], ["O", 0.3579, 0.7423, 0.624], ["O", 0.8523, 0.6973, 0.9642], ["Sr", 0.3561, 0.2045, 0.5919], ["Sr", 0.6735, 0.1672, 0.6005], ["O", 0.725, 0.7027, 0.7174], ["O", 0.2818, 0.1683, 0.7263], ["O", 0.8369, 0.1545, 0.9661], ["O", 0.1166, 0.039, 0.8498], ["O", 0.3553, 0.0241, 0.7924], ["Sr", 0.1403, 0.533, 0.9342], ["Sc", 0.0247, 0.8371, 0.5846], ["O", 0.7688, 0.2224, 0.7578], ["O", 0.6384, 0.1534, 0.9161], ["Sr", 0.7606, 0.052, 0.8914], ["O", 0.6874, 0.5171, 0.914], ["Sc", 0.2629, 0.2561, 0.6476], ["O", 0.1908, 0.3039, 0.5715], ["Sr", 0.0171, 0.6973, 0.7073], ["O", 0.5246, 0.0091, 0.9642], ["O", 0.5284, 0.9604, 0.5708], ["O", 0.5426, 0.1109, 0.8542], ["Sr", 0.0373, 0.1712, 0.8215], ["Sc", 0.3541, 0.854, 0.5923], ["O", 0.8764, 0.2269, 0.5715], ["Sc", 0.7261, 0.5116, 0.9491], ["O", 0.1239, 0.8601, 0.7425], ["Sr", 0.5314, 0.7562, 0.7317], ["O", 0.863, 0.4766, 0.7297], ["O", 0.6367, 0.3207, 0.9657], ["Sr", 0.6393, 0.6479, 0.8764], ["O", 0.8285, 0.9857, 0.674], ["Sc", 0.3386, 0.5592, 0.7778], ["O", 0.576, 0.0121, 0.7228], ["Sr", 0.9129, 0.4477, 0.7751], ["Sr", 0.2088, 0.1165, 0.7677], ["O", 0.1674, 0.3371, 0.9632], ["O", 0.0728, 0.3706, 0.6177], ["O", 0.4025, 0.03, 0.6115], ["Sr", 0.5706, 0.266, 0.6581], ["O", 0.965, 0.8413, 0.6799], ["O", 0.8707, 0.6536, 0.572], ["O", 0.8392, 0.1887, 0.7052], ["Sc", 0.0088, 0.8544, 0.8315], ["O", 0.2795, 0.288, 0.8087], ["O", 0.63, 0.0849, 0.6587], ["Sr", 0.4088, 0.8625, 0.8365], ["O", 0.55, 0.5277, 0.9648], ["O", 0.3884, 0.7525, 0.7697], ["O", 0.5112, 0.5263, 0.5737], ["Sr", 0.6958, 0.5132, 0.8174], ["O", 0.7999, 0.5984, 0.7779], ["Sc", 0.0104, 0.1921, 0.5968], ["O", 0.7034, 0.8277, 0.91], ["O", 0.3509, 0.1811, 0.9057], ["Sr", 0.3682, 0.0159, 0.9313], ["O", 0.3053, 0.1332, 0.6687], ["Sr", 0.652, 0.5011, 0.7422], ["Sr", 0.986, 0.5248, 0.6072], ["Sc", 0.7392, 0.2808, 0.7212], ["O", 0.1669, 0.6237, 0.8885], ["O", 0.2028, 0.4031, 0.855], ["Sr", 0.1727, 0.2029, 0.8824], ["O", 0.32, 0.6856, 0.9631], ["Sr", 0.9144, 0.2369, 0.6552], ["Sr", 0.0512, 0.5154, 0.8386], ["Sr", 0.8983, 0.8337, 0.7566], ["O", 0.2023, 0.8717, 0.5692], ["O", 0.6326, 0.9939, 0.8143], ["O", 0.8081, 0.7287, 0.8422], ["O", 0.9833, 0.9939, 0.9652], ["Sc", 0.6652, 0.0064, 0.6891], ["O", 0.3112, 0.1282, 0.964], ["Sc", 0.7534, 0.7748, 0.6811], ["Sr", 0.618, 0.8767, 0.6351], ["Sr", 0.5474, 0.0111, 0.7724], ["O", 0.841, 0.0714, 0.6188], ["O", 0.9968, 0.0865, 0.744], ["O", 0.4375, 0.3682, 0.6279], ["Sr", 0.1922, 0.7844, 0.7808], ["Sr", 0.5738, 0.2904, 0.8856], ["Sc", 0.297, 0.565, 0.8799], ["O", 0.3458, 0.5156, 0.9137], ["Sc", 0.8255, 0.0901, 0.7424], ["O", 0.9781, 0.9424, 0.8007], ["O", 0.7708, 0.3867, 0.6271], ["Sc", 0.6873, 0.1848, 0.9512], ["O", 0.0426, 0.7786, 0.618], ["O", 0.601, 0.296, 0.572], ["O", 0.4097, 0.5114, 0.7455], ["Sr", 0.3156, 0.634, 0.6685], ["O", 0.7084, 0.7176, 0.6424], ["Sr", 0.3704, 0.3377, 0.9389], ["O", 0.1285, 0.764, 0.8274], ["O", 0.5861, 0.3058, 0.7057], ["Sc", 0.0033, 0.1625, 0.9499], ["Sc", 0.3734, 0.4549, 0.8313], ["O", 0.139, 0.1355, 0.6197], ["O", 0.8089, 0.3724, 0.8204], ["Sr", 0.3867, 0.3713, 0.7068], ["Sr", 0.5192, 0.7035, 0.9395], ["O", 0.9391, 0.4734, 0.962], ["Sr", 0.67, 0.5341, 0.6089], ["O", 0.1481, 0.5078, 0.7948], ["O", 0.9907, 0.9921, 0.5725], ["O", 0.5578, 0.7884, 0.6831], ["Sr", 0.3539, 0.1401, 0.83], ["O", 0.2077, 0.3504, 0.674], ["O", 0.7156, 0.9105, 0.761], ["O", 0.2373, 0.7768, 0.6852], ["O", 0.9859, 0.1152, 0.9143], ["O", 0.4987, 0.4065, 0.8514], ["Sr", 0.9077, 0.854, 0.9267], ["Sr", 0.244, 0.9069, 0.6478], ["Sr", 0.0673, 0.0794, 0.701], ["Sr", 0.6981, 0.8237, 0.8055], ["O", 0.2843, 0.6607, 0.571], ["O", 0.4539, 0.6854, 0.8572], ["Sr", 0.9423, 0.9224, 0.6377], ["Sc", 0.7166, 0.1726, 0.8334], ["O", 0.8677, 0.1723, 0.8529], ["Sr", 0.3507, 0.0114, 0.7118], ["O", 0.4885, 0.5899, 0.8041]]}, "definitions": "The barrier for holes is the channel's valence edge less the insulator's, and that for electrons is the insulator's conduction edge less the channel's. By our own rule, the glass's valence edge passes over one filled level for every 20 anions, which in oxides usually puts it 0.2 to 0.7 eV under the highest, and with nitrogen can put it further. Its conduction edge passes over up to as many empty levels that are spread over fewer than ten atoms.", "run_times": ["r²SCAN and HSE06 on the channel's crystal (4 atoms): 11 s on 16 vCPUs (Intel Xeon).", "melt, quench and vibrations of the glass with PET-MAD, 6 runs (101 atoms): 1,729 to 1,789 s each on 4 vCPUs (AMD EPYC).", "r²SCAN relaxation of the glass in the DFT code, 6 runs (101 atoms): 144 to 519 s each on 16 vCPUs (AMD EPYC, Intel Xeon).", "levels of the glass in the DFT code, once with HSE06 and twice with dielectric-dependent PBE0, 6 runs (101 atoms): 299 to 810 s each on 16 vCPUs (AMD EPYC, Intel Xeon).", "melt and quench of the insulator on the channel with PET-MAD, 10 runs (291 atoms): 1,248 to 2,898 s each on 16 vCPUs (AMD EPYC, Intel Xeon).", "r²SCAN relaxation of the stack in the DFT code, 10 runs (381 atoms): 662 to 1,728 s each on 16 vCPUs (Intel Xeon)."]}